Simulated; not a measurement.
{"formula": "Zr2RuIr3Si4", "space_group": "P-4m2", "property": "electric field gradients and quadrupole couplings", "method": {"name": "r²SCAN", "program": "dft", "known_error": "These runs use's own PAW data, which differ from the ground state's."}, "notes": ["The gradients are for atoms at rest. Vzz is the tensor's principal value of largest size. A coupling is the size of eQVzz/h, for the isotope's tabulated quadrupole moment Q (Stone, IAEA, INDC(NDS)-0833, 2021). A site's number counts its element's sites in the structure's order.", "Spin–orbit coupling is left out, which can move the gradients at and beside Ir. In our tests it moved some heavy elements' by next to nothing, and Bi's in Bi₂Se₃ by over half."], "caution": "Some of these results are doubtful; see the notes after them.", "structure": {"cell": {"a": 4.07, "c": 9.49}, "sites": [["Zr", "2g", 0, 0.5, 0.2523], ["Ru", "1a", 0, 0, 0], ["Ir", "1b", 0.5, 0.5, 0], ["Ir", "2g", 0, 0.5, 0.6288], ["Si", "1c", 0.5, 0.5, 0.5], ["Si", "1d", 0, 0, 0.5], ["Si", "2g", 0, 0.5, 0.8715]], "relaxed_in": "r²SCAN", "starting_structure": "a calculated one from the Alexandria database"}, "values": {"sites": {"Zr": {"Vzz_1e21_V_per_m2": 2.76, "asymmetry": 0.15, "isotope": "91Zr", "quadrupole_coupling_size_MHz": 11.7, "highest_NQR_line_MHz": 3.5}, "Ru": {"Vzz_1e21_V_per_m2": 6.91, "asymmetry": 0.0, "isotope": "101Ru", "quadrupole_coupling_size_MHz": 76.8, "highest_NQR_line_MHz": 23.0}, "Ir1": {"Vzz_1e21_V_per_m2": 21.4, "asymmetry": 0.0, "Vzz_axis": "along c", "isotope": "191Ir", "quadrupole_coupling_size_MHz": 421, "highest_NQR_line_MHz": 211}, "Ir2": {"Vzz_1e21_V_per_m2": 5.37, "asymmetry": 0.27, "Vzz_axis": "along c (towards a neighbouring Si)", "isotope": "191Ir", "quadrupole_coupling_size_MHz": 106, "highest_NQR_line_MHz": 53.6}, "Si1": {"Vzz_1e21_V_per_m2": -0.82, "asymmetry": 0.0}, "Si2": {"Vzz_1e21_V_per_m2": -0.81, "asymmetry": 0.0}, "Si3": {"Vzz_1e21_V_per_m2": -1.86, "asymmetry": 0.24}}}, "ground_state": {"method": "r²SCAN", "program": "dft", "energy_above_hull_meV_per_atom": 40, "magnetic_order": "none"}, "notes_on_the_results": {"notes": ["By Löwdin's projections in the DFT code, Ir1's d orbitals hold 8.09 electrons, and dxy + dx²−y² − (dxz + dyz)/2 − dz² is −0.12, with z along the axis of Vzz; Ir2's d orbitals hold 8.16 electrons, and dxy + dx²−y² − (dxz + dyz)/2 − dz² is −0.02, with z along the axis of Vzz. These counts move charge from anions to cations, so they compare only between sites with like neighbours, and to about 0.03 electron. A positive imbalance makes Vzz more positive, but uneven p orbitals, which aren't counted, often outweigh it.", "The gradient at Ir1 and Ir2 is less sure than the known error says.", "At Zr, Ru, Si1, Si2 and Si3, a coarser mesh of k-points may change the gradient by up to a quarter, or by 0.04 × 10²¹ V/m² where it is small."]}, "run_times": {"this_property": ["r²SCAN single point with electric field gradients (10 atoms, 2,352 k-points): 97 s on 4 vCPUs (Intel Xeon).", "r²SCAN single point with electric field gradients on a coarser k-mesh as a check (10 atoms, 1,210 k-points): 62 s on 4 vCPUs (Intel Xeon).", "r²SCAN single point (10 atoms, 576 k-points): 39 s on 4 vCPUs (Intel Xeon).", "Together these used 13 vCPU-minutes."]}}